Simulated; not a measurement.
{"formula": "ZnSb", "space_group": "Pbca", "property": "the band gap in LAK, TASK, mTASK or HLE17, semilocal stand-ins for a hybrid", "method": {"name": "a meta-GGA made for gaps, starting from the crystal as relaxed in r²SCAN", "program": "VASP 6.6.1", "settings": {"functional": "TASK"}, "run_in": "TASK", "in_general": "Each meta-GGA is self-consistent on the ground state's structure and magnetic order, without spin–orbit coupling. In our tests against measured gaps, mean errors for s–p semiconductors and wide-gap insulators were: TASK +0.1 and −0.5 eV, mTASK +0.4 and +0.5, LAK −0.2 and −2.4, HLE17 −0.3 and −1.7, and r²SCAN −0.6 and −2.5. All were low for oxides with empty d shells, and TASK averaged −0.7 in oxides and fluorides. VASP gives the levels, and our own scripts find the band edges. Any check in GPAW calls Libxc through a wrapper of our own for LAK and HLE17, and makes some of its PAW files afresh."}, "values": {"band_gap_in_TASK_in_eV": 0.64, "excess_of_the_least_direct_gap_over_the_band_gap_in_TASK_in_eV": 0.31}, "structure": {"cell": {"a": 6.22, "b": 7.729, "c": 8.138}, "sites": [["Zn", "8c", 0.0366, 0.1041, 0.1269], ["Sb", "8c", 0.1416, 0.5832, 0.8914]], "relaxed_in": "r²SCAN", "starting_structure": "a measured one from the Crystallography Open Database"}, "notes_on_the_results": {"notes": ["Band gap in TASK, by VASP, on the structure that r²SCAN gave: 0.64 eV, indirect, from a point near k = (0.43, 0, 0) to a point near k = (0, 0, 0.38). The least direct gap is 0.95 eV, at a point near k = (0.47, 0, 0). Here k is in the reciprocal axes of the conventional cell.", "Band gap in r²SCAN itself, by our DFT code in the ground state: 0.36 eV, indirect, from a point near k = (0.43, 0, 0) to a point near k = (0.27, 0.24, 0.12)."]}, "run_times": {"this_calculation": ["VASP, TASK ground state and band-edge search (16 atoms, 48 k-points): 14 min on 16 vCPUs (Intel Xeon)."]}}